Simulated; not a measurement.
{"formula": "CaMg8Pd4", "space_group": "I4/mmm", "property": "plasma frequency and Fermi velocity", "method": {"name": "r²SCAN", "program": "The DFT code and BoltzTraP2 26.3.1", "known_error": "In our tests on 28 metals, its plasma frequencies missed the measured ones by 13% in the median and were mostly too high, most of all in the magnets Fe and FeSn, at 1.7 and 2.6 times the measured."}, "notes": ["BoltzTraP2 interpolated the bands from 1503 irreducible k-points. The sums over the Fermi surface are at 300 K, without spin–orbit coupling. The plasma frequency is Drude's, unscreened. All electrons are taken to have one mean free path λ, which isn't calculated. Correlations that make electrons heavier are left out."], "values": {"plasma_frequency_eV": 5.41, "rms_fermi_velocity_1e5_m_per_s": 7.37, "resistivity_times_mean_free_path_1e-16_ohm_m2": 13.1, "lowest_plasma_frequency_eV": 4.24, "highest_plasma_frequency_eV": 5.91, "resistivity_times_mean_free_path_along_best_axis_1e-16_ohm_m2": 11.2, "resistivity_times_mean_free_path_along_worst_axis_1e-16_ohm_m2": 19.8}, "structure": {"cell": {"a": 9.388, "c": 5.662}, "sites": [["Ca", "2a", 0, 0, 0], ["Mg", "8i", 0.3349, 0, 0], ["Mg", "8j", 0.2767, 0.5, 0], ["Pd", "8f", 0.25, 0.25, 0.25]], "relaxed_in": "r²SCAN", "starting_structure": "a calculated one from the Alexandria database"}, "ground_state": {"method": "r²SCAN", "program": "dft", "energy_above_hull_meV_per_atom": 29, "magnetic_order": "none"}, "notes_on_the_results": {"notes": ["The plasma frequency is 5.91 eV in the ab plane and 4.24 along c, with a root mean square of 5.41. On their own k-mesh, these sums have 0.40 states per eV and atom at the Fermi level.", "The resistivity times λ is 11.2 × 10⁻¹⁶ Ω m² in the ab plane and 19.8 along c, with a harmonic mean of 13.1."]}, "run_times": {"this_property": ["r²SCAN single point with band energies (13 atoms, 180 k-points, bands at 42 k-points): 25 s on 4 vCPUs (AMD EPYC).", "r²SCAN single point with band energies, 9 runs (13 atoms, 180 k-points): from 15 s (bands at 751 k-points) to 40 s (bands at 320 k-points) on 16 vCPUs, summing to 3.7 min.", "BoltzTraP2, band interpolation and Boltzmann transport, 5 runs (13 atoms, 7 bands): from 7 s (42 irreducible k-points) to 20 s (1,503 irreducible k-points) on 4 vCPUs (Intel Xeon), summing to 55 s.", "Together these used 65 vCPU-minutes."]}}